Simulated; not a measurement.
{"property": "migration barrier of a dopant or an impurity", "host": "GaP", "host_structure": "zinc-blende", "guest": "B", "defect": "interstitial B", "charge": 1, "unpaired_electrons": 0, "choice_of_charge": "A rough first look in r²SCAN tried the charges +3, +1 and −1. This one was taken as the lowest of those over part of the gap. It needn't be the stable one at a given Fermi level.", "definition": "The highest point of the lowest path that was found on which the guest can travel without end in at least one direction, counted from the defect's lowest form (a form is a relaxed local minimum), at a fixed charge and spin. As for diffusion in equilibrium, the path needn't pass through that form, though a guest that starts there has to get out of it first. The guest may take a host atom's site while that atom stays beside it (within 3.3 Å for the lowest form, unless the path has a lower one, and about 4.7 Å on the way, or 0.3 Å more in the larger cell). It leaves out the energy to form the defect, and any trapping at others.", "method": "Plane-wave PAW DFT in our DFT code, on the host's r²SCAN lattice, with the supercell fixed and all atoms free. Forms were relaxed from many starts and joined by climbing-image elastic bands, in r²SCAN at 420 eV, in 64 sites with 2×2×2 k-points. The search then went on from its low forms and hops in 216 sites with one mean-value k-point. In all it took 91 relaxations and 63 bands in r²SCAN. r²SCAN's barrier is from single points on the deciding structures, at 520 eV with 2×2×2 k-points. HSE06's adds to each of those the change from r²SCAN to HSE06 in the 64-site cell, where both relaxed the forms and the bands. HSE06 had no search of its own. The barrier has no spin polarisation. Single points at 420 eV, with the searches' k-points, then tested the lowest form and the highest saddle against r²SCAN's triplet and, if that lay under 2.5 eV above, against a start with opposite spins. Warnings about magnetism can come from those. A charged cell has a uniform background, and no correction, which would nearly cancel in a barrier. There is no zero-point, thermal, spin–orbit or added dispersion term.", "known_errors": "Against measured barriers of interstitials, r²SCAN missed 13 in covalent semiconductors, mostly silicon, by 0.11 eV on average (at worst 0.75 too low); 5 of H, Li and He in TiO₂, SnO₂ and In₂O₃ by 0.42 eV on average (at worst 1.15 too low); and 10 loosely measured ones, most in nitrides, by 0.43 eV on average (at worst 1.15 too low). HSE06 did about as well. None was of a halogen or in HfO₂, ZrO₂ or Al₂O₃, and a measured barrier can include trapping or be along a harder direction. The search can miss a lower form or path. A second one, with other random starts and twice the effort, moved 3 of 97 barriers by over 0.1 eV. VASP, on the same structures, came within 0.02 eV of 18 r²SCAN barriers of closed-shell defects in hosts with a gap, on average, and 0.11 at worst.", "migration_barrier_eV": {"r2SCAN": 0.86, "HSE06": 0.91}, "r2SCAN_barrier_is_for_travel": "in all three dimensions", "directions": {"about": "These are r²SCAN's as relaxed, and those by extent count from form A. Directions and planes are in the conventional cell, and stand for their equivalents, which together may span more dimensions than one path does. All but the lowest had a lighter search, and so are upper bounds.", "r2SCAN_barriers_by_extent_of_travel_eV": {"in all three dimensions": 0.88}}, "path": {"about": "Structures and energies here are r²SCAN's as relaxed, before the final single points, and energies count from form A. A letter stands for all of a form's copies by symmetry, and a hop may be taken either way. Up to five of the lowest forms are listed, with those on the path. Other atoms than those named may lie well off their sites.", "forms": {"A": {"r2SCAN_energy_eV": 0.0, "is": "B between the sites. Nearest to the guest are 2 P at 1.88 Å and 1 Ga at 1.95 Å."}, "B": {"r2SCAN_energy_eV": 0.16, "is": "B 0.7 Å from a site of Ga, with a displaced Ga atom 1.9 Å from it. Nearest to the guest are 1 Ga at 1.93 Å and 3 P at 2.02 to 2.03 Å."}, "C": {"r2SCAN_energy_eV": 0.28, "is": "B 0.7 Å from a site of P, with a displaced P atom 1.7 Å from it. Nearest to the guest are 1 P at 1.73 Å and 1 Ga at 1.98 Å."}, "D": {"r2SCAN_energy_eV": 0.66, "is": "B 0.9 Å from a site of P. Nearest to the guest are 1 P at 1.73 Å and 2 Ga at 2.10 to 2.11 Å."}, "E": {"r2SCAN_energy_eV": 0.71, "is": "B between the sites. Nearest to the guest are 3 P at 2.09 Å."}}, "hops": [{"hop": 1, "between": ["A", "E"], "largest_moves": "B by 1.4 Å", "r2SCAN_energies_along_it_eV": [0.01, 0.16, 0.57, 0.88, 0.74], "is_the_highest": true}, {"hop": 2, "between": ["A", "B"], "largest_moves": "Ga by 1.0 Å and B by 0.9 Å", "r2SCAN_energies_along_it_eV": [0.01, 0.18, 0.57, 0.31, 0.16]}], "a_sequence_of_hops_that_repeats": [1, 1, 2, 2], "at_the_highest_saddle": "Nearest to the guest are 2 P at 1.91 to 1.92 Å and 1 Ga at 2.31 Å."}, "r2SCAN_as_relaxed_by_sites_in_the_supercell_eV": {"64": 0.78, "216": 0.88, "64, for the larger cell's form and saddle": 0.78}, "structures": {"about": "The cells are the host's r²SCAN ones. The atoms are those within 4.5 Å of the guest, in Å from it, as r²SCAN relaxed them. The saddle needn't lie beside the lowest form.", "space_group": "F-43m (216)", "conventional_cell_ang": [[5.451, 0.0, 0.0], [0.0, 5.451, 0.0], [0.0, 0.0, 5.451]], "supercell_ang": [[0.0, -16.353, 0.0], [-16.353, 0.0, 0.0], [0.0, 0.0, -16.353]], "lowest_form": ["B 0.00 0.00 0.00", "P 1.28 0.53 -1.27", "P -1.27 0.53 1.28", "Ga -0.01 -1.95 0.00", "Ga -0.06 1.78 -2.78", "Ga -2.78 1.78 -0.06", "Ga 2.78 1.78 0.06", "Ga 0.06 1.78 2.79", "P 1.49 -2.74 1.49", "P -1.50 -2.75 -1.49", "P 1.39 3.10 1.39", "P -1.39 3.10 -1.39", "Ga 2.61 -1.08 -2.61", "Ga -2.61 -1.08 2.61", "Ga 2.71 -1.09 2.72", "Ga -2.72 -1.09 -2.71", "P -1.35 0.28 -4.07", "P 4.07 0.28 1.35", "P -4.07 0.28 -1.35", "P 1.35 0.28 4.07", "Ga 0.00 4.42 0.00"], "highest_saddle": ["B 0.00 0.00 0.00", "P 1.30 -1.30 -0.54", "P -1.30 1.30 -0.53", "Ga 0.01 -0.01 -2.31", "P 1.36 1.37 2.08", "P -1.37 -1.36 2.08", "Ga 2.81 0.04 0.78", "Ga -0.04 -2.81 0.78", "Ga 0.04 2.82 0.79", "Ga -2.82 -0.04 0.79", "Ga 0.00 0.00 3.44", "P -1.41 -1.41 -3.46", "P 1.41 1.41 -3.46", "Ga 2.73 2.74 -2.01", "Ga -2.74 -2.73 -2.01", "Ga -2.70 2.70 -2.10", "Ga 2.70 -2.70 -2.11", "P 4.10 1.36 -0.66", "P -1.36 -4.10 -0.66", "P 1.36 4.11 -0.66", "P -4.11 -1.36 -0.66"]}, "warnings_in_any_run_including_those_set_aside": {"cutoff_below_recommended": "The cutoff of 420 eV is below the recommended 500 eV.", "neb_end_point": "The last end point has a residual force of 0.0643 eV/Å, so the barrier from this end point is underestimated.", "lost_moment": "An atom or the cell lost its initial magnetic moment."}, "run_times": ["a first look at one charge, with several r²SCAN relaxations side by side, in our DFT code (65 atoms): 599 s on 16 vCPUs (AMD EPYC).", "a stretch of the search, which is many r²SCAN relaxations and elastic bands, in our DFT code, 4 runs (65 to 217 atoms): 4,090 to 7,069 s each on 16 vCPUs (AMD EPYC).", "r²SCAN single point, in our DFT code, 2 runs (65 atoms): 38 to 43 s each on 16 vCPUs (AMD EPYC).", "r²SCAN single point, at the higher cutoff and on the finer mesh, in our DFT code, 4 runs (217 atoms): 294 to 366 s each on 16 vCPUs (AMD EPYC).", "relaxations in r²SCAN and then in HSE06, in our DFT code, 2 runs (65 atoms): 162 to 178 s each on 16 vCPUs (AMD EPYC).", "elastic bands in r²SCAN and then in HSE06, with their ends' relaxations, in our DFT code, 2 runs (65 atoms): 710 to 757 s each on 16 vCPUs (AMD EPYC).", "HSE06 single point, in our DFT code (65 atoms): 137 s on 16 vCPUs (AMD EPYC).", "r²SCAN single points that test a closed shell against spin-polarised states, in our DFT code (217 atoms): 662 s on 16 vCPUs (AMD EPYC).", "r²SCAN and HSE06 single points that test a closed shell against spin-polarised states, in our DFT code, 2 runs (65 atoms): 784 to 966 s each on 16 vCPUs (AMD EPYC)."]}